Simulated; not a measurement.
{"conductor": "Ru (hcp)", "grain_boundary": "asymmetric 86° boundary (8 -9 1 5)/(4 -3 -1 -15)", "guest": "C", "series": ["One C atom in each repeat of the asymmetric 86° boundary (8 -9 1 5)/(4 -3 -1 -15) of Ru (hcp)"], "method_of_the_energies": "Plane-wave PAW DFT in our DFT code, at 0 K, without vibrations or spin–orbit coupling. The periodic cell has 234 atoms, and two boundaries about 15 Å apart, which an inversion makes alike. r²SCAN relaxed its atoms (to 0.015 eV/Å, on a coarser mesh, and without the program's test for saddles) and its third vector. The energies are single points on a mesh of 20 k-points in the whole zone, in a single layer along the normal, with a Gaussian smearing of 0.15 eV extrapolated to none, and with the search for lower electronic states on. Those in PBEsol and RPBE are on r²SCAN's structures, scaled evenly to each method's own bulk volume. The plane waves fade out smoothly around 540 eV in r²SCAN, 510 eV in PBEsol and 510 eV in RPBE. The segregation energy is the cost of moving the guest to the boundary from the perfect crystal, so a negative one favours the boundary. In the perfect crystal the guest has the lowest of 3 forms that r²SCAN relaxed, in holes that a learned potential proposed or in an atom's place. That cell is fixed, and has 144 sites and 66 k-points. Any of the host's atoms that are gained or lost count at the bulk's energy. The clean boundary has the same cutoffs and k-points.", "method_of_the_resistance": "Landauer transmission at zero bias between two semi-infinite perfect crystals, from plane-wave PAW DFT in our DFT code, in r²SCAN, PBEsol and LAK (the meta-GGA of Lebeda, Aschebrock and Kümmel), all on one structure. The junction's potential comes from a slab of 350 atoms, with about 15 Å or more of each crystal, k-points that span 38 Å or more, a Gaussian smearing of 0.1 eV and no search for lower electronic states. Each crystal's potential comes from a bulk run of its own. The plane waves fade out smoothly around 540 eV in r²SCAN, 510 eV in PBEsol and 570 eV in LAK. The conductance per area, G, is averaged over the electrons' energies at 300 K, with the atoms at rest, and is summed over 52 inequivalent k-points in r²SCAN, on a fixed mesh of 10×10. With G₁ and G₂ the perfect crystals' ballistic conductances, the specific resistance is 1/G − (1/G₁ + 1/G₂)/2, a formula that takes the arriving electrons' directions to be randomised. 1 fΩ m² is 10⁻¹⁵ Ω m². The junction is one boundary of the periodic cell, cut midway to the next on each side, and not relaxed again. The program's second, refined self-consistent run was left out.", "structure_found_by": "The clean boundary is the lowest that r²SCAN relaxed after a search on learned potentials. The learned potential PET-MAD relaxed one C atom in each of 161 of the boundary's holes, which gave 84 unlike sites that lie within 4 Å of its plane and beside a disturbed atom. This series takes that potential's three lowest, and others spread evenly over its ranks. This one was number 8 from the lowest, and r²SCAN relaxed it, with no annealing. The guests repeat with the cell.", "tests": "For three lone O and C atoms at such boundaries in Ru and Cu, finer meshes at the boundary changed the segregation energy by at most 0.025 eV (2.5%). A finer sum over k-points, with 15 Å of each crystal in place of 11, changed the added resistance by at most 3% of itself. Thicker grains weren't tested with a guest. Without one, grains about 1.7 times as thick changed the resistance by 7% in MoSi2, by 4% in Cu and by under 2% in seven other conductors. On 15 ordered grain boundaries in 11 conductors, 25 Å of each crystal in the slab changed the resistance by at most 0.5%. As a second code, SIESTA with TBtrans repeated 21 of our smaller general boundaries and faults in PBEsol, on the same structures and by the same formula. Of those, 9 had guests, and all were drawn at random. Our DFT code's whole resistance differed from SIESTA's by a median 0.9%, and by at most 19%.", "lab_check": "We found no usable measurement of what a known amount of an impurity adds to a boundary's resistance. On elemental metals' clean boundaries this method missed its lab check, as in earlier studies, since real polycrystals resisted up to several times as much. These energies haven't been compared with measurements.", "geometry": {"chosen": "At random, from the boundaries with unlike planes on the two sides that fit a small periodic cell, are turned by over 15° and lie over 10° from a symmetric one. It stands for a general boundary, but isn't a draw from a real film's.", "lower grain": {"plane": "(8 -9 1 5)", "along_x": "[0 -1 1 -2]"}, "upper grain": {"plane": "(4 -3 -1 -15)", "along_x": "[-2 -5 7 0]"}, "disorientation_deg": 86, "that_smallest_equivalent_rotation's_axis_from_the_boundary's_normal_deg": 52, "largest_strain_of_either_grain_in_the_plane_percent": 0.14, "r²SCAN_lattice_constants_A": [2.704, 2.704, 4.262]}, "guests_per_nm2": 0.97, "segregation_energy_eV": {"r²SCAN": -1.13, "PBEsol": -1.12, "RPBE": -0.97}, "resistance": {"r²SCAN": {"specific_resistance_fOhm_m2": 0.826, "conductance_per_fOhm_m2": 0.6965, "perfect_crystal's_ballistic_conductance_per_fOhm_m2": {"lower grain": 1.53, "upper grain": 1.76}, "percent_of_channels_reflected": {"lower grain": 54.6, "upper grain": 60.5}, "percent_that_must_reflect_for_want_of_a_channel_at_the_same_wavevector_of_this_cell": {"lower grain": 0.0, "upper grain": 13.0}, "change_in_the_resistance_on_every_other_k_point_percent": 0.1}, "PBEsol": {"specific_resistance_fOhm_m2": 0.828, "conductance_per_fOhm_m2": 0.6939, "perfect_crystal's_ballistic_conductance_per_fOhm_m2": {"lower grain": 1.53, "upper grain": 1.75}, "percent_of_channels_reflected": {"lower grain": 54.6, "upper grain": 60.4}, "percent_that_must_reflect_for_want_of_a_channel_at_the_same_wavevector_of_this_cell": {"lower grain": 0.0, "upper grain": 13.0}, "change_in_the_resistance_on_every_other_k_point_percent": 0.0}, "LAK": {"specific_resistance_fOhm_m2": 0.834, "conductance_per_fOhm_m2": 0.6933, "perfect_crystal's_ballistic_conductance_per_fOhm_m2": {"lower grain": 1.54, "upper grain": 1.77}, "percent_of_channels_reflected": {"lower grain": 54.9, "upper grain": 60.8}, "percent_that_must_reflect_for_want_of_a_channel_at_the_same_wavevector_of_this_cell": {"lower grain": 0.0, "upper grain": 13.0}, "change_in_the_resistance_on_every_other_k_point_percent": 0.2}}, "its_range_across_methods_as_percent_of_their_mean": 0.9, "resistivity_that_one_such_boundary_across_a_line_every_10_nm_would_add_uOhm_cm": {"r²SCAN": 8.26, "PBEsol": 8.28, "LAK": 8.34}, "the_clean_boundary": {"r²SCAN_energy_J_m2": 2.27, "specific_resistance_fOhm_m2": {"r²SCAN": 0.814, "PBEsol": 0.816, "LAK": 0.822}}, "added_resistance": {"fOhm_m2": {"r²SCAN": 0.012, "PBEsol": 0.013, "LAK": 0.012}, "as_percent_of_the_clean": {"r²SCAN": 1.5, "PBEsol": 1.6, "LAK": 1.5}, "agreement": "It's within our margin of 1.5% in some of the methods.", "fOhm_m2_on_every_other_k_point": {"r²SCAN": 0.007, "PBEsol": 0.008, "LAK": 0.007}}, "the_boundary": {"about": "In r²SCAN, against the perfect crystal with as many atoms. An atom is disturbed if its dozen or so nearest neighbours lie, as a root mean square, over 0.26 Å from their places on either side. Those counts, the distances and the holes are of the host's atoms alone. A guest's neighbours reach to 1.25 times its shortest bond to another element, allowing for the atoms' sizes.", "guests": [{"height_over_the_boundary's_plane_A": 0.7, "neighbours_A": [["Ru", 2.01], ["Ru", 2.04], ["Ru", 2.06], ["Ru", 2.09], ["Ru", 2.1], ["Ru", 2.19]], "Voronoi_volume_A3": 9.3, "Bader_charge_e": -0.89}], "the_guest_in_the_bulk": {"sort": "an added atom", "neighbours_A": [["Ru", 2.0], ["Ru", 2.0], ["Ru", 2.0], ["Ru", 2.0], ["Ru", 2.0], ["Ru", 2.0]], "Voronoi_volume_A3": 8.0, "Bader_charge_e": -0.9}, "farthest_that_a_host_atom_moved_A": 0.38, "with_the_guests": {"repeat's_area_A2": 103.6, "excess_volume_A3_per_A2": 0.38, "disturbed_atoms_per_nm2": 38.6, "thickness_of_their_layer_A": 6.7, "change_in_pairs_within_3.24_A_per_nm2": {"Ru–Ru": -21.2}, "shortest_distances_A": {"Ru–Ru": {"here": 2.39, "in_the_bulk": 2.64}}, "roomiest_hole's_distance_to_its_atoms_A": {"here": 2.2, "in_the_bulk": 1.89}}, "clean": {"repeat's_area_A2": 103.6, "excess_volume_A3_per_A2": 0.33, "disturbed_atoms_per_nm2": 38.6, "thickness_of_their_layer_A": 6.7, "change_in_pairs_within_3.24_A_per_nm2": {"Ru–Ru": -19.3}, "shortest_distances_A": {"Ru–Ru": {"here": 2.38, "in_the_bulk": 2.64}}, "roomiest_hole's_distance_to_its_atoms_A": {"here": 2.19, "in_the_bulk": 1.89}}}, "structure": {"repeat_in_the_plane_A": [[9.7382, 0.0, 0.0], [0.3638, 10.6345, 0.0]], "lower_crystal": {"fills_the_heights_below_A": -0.13, "vectors_A": [[9.7382, 0.0, 0.0], [0.3638, 10.6345, 0.0], [1.1266, -2.4437, 0.2608]], "atoms_A": [["Ru", 5.617, 1.09, -0.022], ["Ru", 4.123, 0.629, 2.108]]}, "atoms_between_A": [["Ru", 5.617, 1.089, -0.017], ["Ru", 4.485, 9.545, 0.017], ["Ru", 7.106, 9.277, 0.232], ["Ru", 5.614, 7.101, 0.283], ["Ru", 8.233, 6.832, 0.501], ["Ru", 6.734, 4.657, 0.55], ["Ru", 9.359, 4.392, 0.769], ["Ru", 7.857, 2.219, 0.809], ["Ru", 0.748, 1.953, 1.027], ["Ru", 9.35, 10.405, 1.061], ["Ru", 2.24, 10.137, 1.287], ["Ru", 0.741, 7.958, 1.312], ["Ru", 3.366, 7.701, 1.535], ["Ru", 1.871, 5.519, 1.587], ["Ru", 4.499, 5.25, 1.811], ["Ru", 3.0, 3.077, 1.852], ["Ru", 5.615, 2.811, 2.061], ["Ru", 4.128, 0.628, 2.115], ["Ru", 6.737, 0.366, 2.314], ["Ru", 5.619, 8.829, 2.367], ["Ru", 8.233, 8.549, 2.578], ["Ru", 6.748, 6.373, 2.635], ["Ru", 9.36, 6.107, 2.836], ["Ru", 7.879, 3.925, 2.914], ["Ru", 0.765, 3.675, 3.116], ["Ru", 8.99, 1.49, 3.141], ["Ru", 1.895, 1.224, 3.344], ["Ru", 0.76, 9.678, 3.417], ["Ru", 3.381, 9.408, 3.621], ["Ru", 1.858, 7.249, 3.666], ["Ru", 4.49, 6.981, 3.839], ["Ru", 2.987, 4.806, 3.955], ["Ru", 5.616, 4.523, 4.173], ["Ru", 4.1, 2.337, 4.216], ["Ru", 6.72, 2.069, 4.417], ["Ru", 5.57, 10.518, 4.498], ["Ru", 8.214, 10.277, 4.628], ["Ru", 6.732, 8.098, 4.738], ["Ru", 9.369, 7.825, 4.925], ["Ru", 7.889, 5.643, 5.007], ["Ru", 0.766, 5.406, 5.231], ["Ru", 9.018, 3.258, 5.248], ["Ru", 0.388, 0.772, 5.372], ["Ru", 1.881, 2.94, 5.525], ["Ru", 1.91, 8.984, 5.76], ["Ru", 2.978, 0.519, 5.816], ["Ru", 3.014, 6.555, 5.927], ["Ru", 4.524, 8.7, 6.078], ["Ru", 5.588, 6.282, 6.156], ["Ru", 4.146, 4.024, 6.306], ["Ru", 6.79, 3.738, 6.49], ["Ru", 7.894, 1.358, 6.616], ["Ru", 5.264, 1.603, 6.62], ["Ru", 9.342, 9.552, 6.845], ["Ru", 6.731, 9.853, 6.856], ["Ru", 7.861, 7.382, 7.069], ["Ru", 0.847, 7.169, 7.277], ["Ru", 8.999, 4.96, 7.406], ["Ru", 1.911, 4.662, 7.493], ["Ru", 0.479, 1.248, 7.827], ["Ru", 2.992, 2.143, 7.834], ["Ru", 3.985, 5.845, 8.186], ["Ru", 4.078, 10.208, 8.193], ["Ru", 6.498, 5.543, 8.349], ["Ru", 1.455, 9.571, 8.538], ["Ru", 5.266, 3.367, 8.604], ["Ru", 5.766, 8.117, 8.62], ["Ru", 6.688, 0.94, 8.791], ["Ru", 8.279, 2.794, 8.876], ["Ru", 8.242, 9.089, 9.01], ["Ru", 1.01, 3.237, 9.19], ["C", 8.143, 4.778, 9.317], ["Ru", 3.173, 7.932, 9.356], ["Ru", 0.521, 7.396, 9.721], ["Ru", 4.56, 1.441, 9.959], ["Ru", 2.053, 0.907, 10.003], ["Ru", 7.746, 6.809, 10.019], ["Ru", 9.133, 0.376, 10.282], ["Ru", 5.07, 6.113, 10.386], ["Ru", 2.406, 5.49, 10.404], ["Ru", 9.598, 4.972, 10.691], ["Ru", 6.849, 10.29, 10.794], ["Ru", 4.293, 9.691, 10.887], ["Ru", 6.871, 4.249, 10.891], ["Ru", 1.657, 9.198, 11.12], ["Ru", 4.284, 3.742, 11.198], ["Ru", 8.816, 8.641, 11.489], ["Ru", 1.705, 3.182, 11.522], ["Ru", 6.158, 7.983, 11.707], ["Ru", 8.765, 2.56, 11.719], ["Ru", 3.5, 7.39, 11.942], ["Ru", 6.168, 1.969, 11.986], ["Ru", 0.93, 6.78, 12.215], ["Ru", 3.513, 1.329, 12.253], ["Ru", 0.894, 0.782, 12.466], ["Ru", 8.026, 6.18, 12.52], ["Ru", 8.037, 0.2, 12.764], ["Ru", 5.412, 5.541, 12.796], ["Ru", 2.799, 4.99, 12.968], ["Ru", 5.731, 10.18, 13.074], ["Ru", 0.159, 4.39, 13.226], ["Ru", 3.144, 9.628, 13.281], ["Ru", 7.284, 3.788, 13.476], ["Ru", 0.546, 9.035, 13.595], ["Ru", 4.655, 3.189, 13.753], ["Ru", 7.645, 8.415, 13.827], ["Ru", 2.034, 2.598, 14.067], ["Ru", 5.022, 7.814, 14.086], ["Ru", 9.161, 2.02, 14.308], ["Ru", 2.407, 7.221, 14.329], ["Ru", 6.532, 1.414, 14.541], ["Ru", 9.532, 6.627, 14.567], ["Ru", 3.905, 0.826, 14.842], ["Ru", 6.904, 6.035, 14.866], ["Ru", 1.281, 0.24, 15.073], ["Ru", 4.279, 5.434, 15.14], ["Ru", 8.773, 10.269, 15.326], ["Ru", 1.659, 4.854, 15.363]], "upper_crystal": {"fills_the_heights_above_A": 15.493, "vectors_A": [[-9.7382, 0.0, 0.0], [-0.3638, -10.6345, 0.0], [-2.6212, -0.5951, 0.2604]], "atoms_A": [["Ru", 1.66, 4.85, 15.385], ["Ru", 2.036, 2.608, 14.039]]}}, "run_times": ["relaxations of the guest in the boundary's holes, on the learned potential PET-MAD (234 atoms): 851 s on 32 vCPUs (AMD EPYC).", "r²SCAN relaxation of the boundary with its guest, in our DFT code (234 atoms): 23 s on one H200.", "r²SCAN single points of the grains' perfect crystals, in our DFT code, 2 runs (2 atoms): 8 to 21 s each on one H200.", "r²SCAN relaxation of the clean boundary, in our DFT code (232 atoms): 12 s on one H200.", "relaxations of the guest in the perfect crystal's holes, on the learned potential PET-MAD (145 atoms): 63 s on 16 vCPUs (Intel Xeon).", "r²SCAN relaxation of the guest in the perfect crystal, in our DFT code, 3 runs (144 to 145 atoms): 190 to 307 s each on 16 vCPUs (AMD EPYC).", "r²SCAN single point of the perfect supercell, in our DFT code (144 atoms): 56 s on 16 vCPUs (AMD EPYC).", "r²SCAN single point of the guest in the perfect crystal, in our DFT code (145 atoms): 96 s on one H200.", "r²SCAN single point of the perfect supercell, in our DFT code (144 atoms): 72 s on one H200.", "PBEsol relaxation of the bulk, in our DFT code (2 atoms): 8 s on 16 vCPUs (AMD EPYC).", "PBEsol single point of the guest in the perfect crystal, in our DFT code (145 atoms): 54 s on one H200.", "PBEsol single point of the perfect supercell, in our DFT code (144 atoms): 40 s on one H200.", "RPBE relaxation of the bulk, in our DFT code (2 atoms): 9 s on 16 vCPUs (AMD EPYC).", "RPBE single point of the guest in the perfect crystal, in our DFT code (145 atoms): 67 s on one H200.", "RPBE single point of the perfect supercell, in our DFT code (144 atoms): 44 s on one H200.", "r²SCAN single point of the bicrystal with its guests, in our DFT code (234 atoms): 183 s on one H200.", "PBEsol single point of the bicrystal with its guests, in our DFT code (234 atoms): 99 s on one H200.", "PBEsol single points of the grains' perfect crystals, in our DFT code (2 atoms): 9 s on one H200.", "RPBE single point of the bicrystal with its guests, in our DFT code (234 atoms): 49 s on one H200.", "RPBE single points of the grains' perfect crystals, in our DFT code (2 atoms): 10 s on one H200.", "r²SCAN single point of the bicrystal, in our DFT code (232 atoms): 176 s on one H200.", "PBEsol single point of the bicrystal, in our DFT code (232 atoms): 81 s on one H200.", "RPBE single point of the bicrystal, in our DFT code (232 atoms): 50 s on one H200.", "r²SCAN transmission in our DFT code, 2 runs (349 to 350 atoms): 325 to 340 s each on one H200.", "PBEsol transmission in our DFT code, 2 runs (349 to 350 atoms): 299 to 302 s each on one H200.", "LAK transmission in our DFT code, 2 runs (349 to 350 atoms): 373 to 375 s each on one H200.", "r²SCAN relaxation of the boundary with its guests taken out again, in our DFT code (232 atoms): 18 s on one H200."]}